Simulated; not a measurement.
{"formula": "Ba2Mg(BO3)2", "space_group": "R-3m", "property": "Seebeck coefficient against doping and temperature", "of": {"carriers": "holes"}, "method": {"name": "Boltzmann equation at a constant relaxation time, on r²SCAN's bands with spin–orbit coupling", "program": "The DFT code and BoltzTraP2 26.3.1"}, "notes": ["BoltzTraP2 interpolated the bands from 126 k-points that symmetry leaves distinct, and misses further points near the edges by about 1 meV.", "Each mass is that of one parabolic band with as many holes and the same conductivity or Seebeck coefficient.", "The values without an axis are for grains of all orientations side by side.", "While one sign of carrier conducts, the coefficient depends on how the relaxation time changes with energy, and not on its length. The second set of values has scattering in proportion to the density of states, which in doped crystals missed measurements by more, nearly always falling short, and sometimes had the wrong sign.", "Doping only moves the Fermi level in the static crystal's bands, which is crude at 10²¹ per cm³. Phonon drag and polarons are left out, and whether the crystal can be so doped or so heated isn't calculated.", "The remaining notes are on the crystal's structure and ground state.", "The gap in r²SCAN is typically 20 to 30% too narrow, by our tests."], "caution": "Some of these results are doubtful; see the notes after them.", "structure": {"cell": {"a": 5.352, "c": 16.563}, "sites": [["Ba", "6c", 0, 0, 0.2238], ["Mg", "3a", 0, 0, 0], ["B", "6c", 0, 0, 0.4101], ["O", "18h", 0.1495, 0.8505, 0.5908]], "relaxed_in": "r²SCAN", "starting_structure": "a measured one from the Crystallography Open Database"}, "values": {"net_doping_per_cm3": [1e+18, 1e+19, 1e+20, 1e+21], "seebeck_coefficient_microvolt_per_K": {"300 K": [573, 376, 190, 57], "600 K": [670, 472, 278, 114], "900 K": [735, 537, 341, 165]}, "seebeck_coefficient_with_scattering_by_density_of_states_microvolt_per_K": {"300 K": [511, 315, 134, 22], "600 K": [603, 406, 212, 51], "900 K": [660, 462, 266, 87]}, "seebeck_coefficient_by_axis_microvolt_per_K": {"a": {"300 K": [574, 377, 191, 59], "600 K": [672, 474, 280, 115], "900 K": [735, 537, 341, 164]}, "c": {"300 K": [559, 361, 171, -2], "600 K": [636, 438, 242, 91], "900 K": [728, 530, 337, 196]}}, "conductivity_over_relaxation_time_1e18_per_ohm_m_s": {"300 K": [0.018, 0.18, 1.7, 13], "600 K": [0.014, 0.14, 1.4, 11], "900 K": [0.011, 0.11, 1.1, 9.4]}, "conductivity_over_relaxation_time_by_axis_1e18_per_ohm_m_s": {"a": {"300 K": [0.025, 0.25, 2.4, 18], "600 K": [0.02, 0.2, 2.0, 16], "900 K": [0.016, 0.16, 1.6, 13]}, "c": {"300 K": [0.004, 0.04, 0.37, 1.5], "600 K": [0.0026, 0.026, 0.25, 1.4], "900 K": [0.0019, 0.019, 0.18, 1.4]}}, "fermi_level_below_the_valence_band_top_eV": {"300 K": [-0.11, -0.05, 0.02, 0.16], "600 K": [-0.28, -0.16, -0.03, 0.14], "900 K": [-0.48, -0.3, -0.12, 0.09]}, "conductivity_mass_in_electron_masses": {"300 K": [1.6, 1.6, 1.7, 2.2], "600 K": [1.9, 2.0, 2.0, 2.5], "900 K": [2.5, 2.5, 2.5, 3.0]}, "seebeck_mass_in_electron_masses": {"300 K": [1.9, 1.9, 1.9, 1.9], "600 K": [2.0, 2.0, 2.0, 2.1], "900 K": [2.2, 2.2, 2.2, 2.3]}, "highest_power_factor_over_relaxation_time_1e10_W_per_m_K2_s": {"300 K": 6.5, "600 K": 15, "900 K": 26}, "doping_at_that_power_factor_per_cm3": {"300 K": 2e+20, "600 K": 5e+20, "900 K": 1e+21}, "seebeck_coefficient_at_that_power_factor_microvolt_per_K": {"300 K": 139, "600 K": 154, "900 K": 165}, "gap_of_these_bands_eV": 5.6}, "ground_state": {"method": "r²SCAN", "program": "dft", "energy_above_hull_meV_per_atom": 0, "magnetic_order": "none"}, "notes_on_the_results": {"notes": ["The bands have a gap of 5.60 eV, against a gap of 5.60 eV without spin–orbit coupling.", "Within 0.3 eV of their top, the valence bands have maxima at Γ (one valley) and at the zone-boundary point k = (0, 0, 1.5) (one valley, 0.27 eV lower). Here k is in the reciprocal axes of the conventional cell. Valleys with a barrier of under 15 meV between them count as one.", "The highest power factor is sought among the dopings of 10¹⁷ to 10²¹ per cm³ that give the coefficient the carriers' own sign, and leave the Fermi level within 0.5 eV of the gap. At 900 K it is still rising at one of those limits."], "on_the_method": {"known_error": "In our only tests with gaps over 1 eV in r²SCAN, on three oxides and TiCoSb, whose gaps reach 2.2 eV, it fell short of all 14 measured coefficients, typically by a third."}}, "run_times": {"this_property": ["r²SCAN+SOC single point with band energies, 3 runs (11 atoms, 108 k-points): from 8 s (bands at 38 k-points) to 14 s (bands at 76 k-points) on 16 vCPUs (AMD EPYC), summing to 31 s.", "BoltzTraP2, band interpolation and Boltzmann transport (11 atoms, 12 bands, 126 irreducible k-points): 9 s on 4 vCPUs (AMD EPYC).", "BoltzTraP2, band interpolation and search for valleys (11 atoms, 12 bands, 126 irreducible k-points): 4 s on 4 vCPUs (AMD EPYC).", "Together these used 9.1 vCPU-minutes."]}}